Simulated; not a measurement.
{"formula": "CrPaGe2O8", "space_group": "I-4m2", "property": "magnetic ground state among collinear orders", "method": {"name": "r²SCAN+U (U = 1 eV on Cr)", "program": "dft", "known_error": "On oxides and halides with a U in our tests, it told rightly whether a magnet has a net moment or is an antiferromagnet in 158 of 184, missed measured ordered moments by 0.3 μB on average, and gave an order to 10 of 11 that really have none."}, "notes": ["The moments are spins alone, and a site's is that within a sphere whose radius is about 0.4 of its atom's shortest bond.", "The values with spin–orbit coupling rest on a further run, with no atom moved and the spins started along c. All the others leave it out.", "Few compounds of Pa have been made, so a missing competing phase is likelier than usual.", "In our tests on oxides, the gap in r²SCAN with a U missed measured ones by 0.5 eV on average, and was about as often too wide as too narrow."], "caution": "Some of these results are doubtful; see the notes after them.", "structure": {"cell": {"a": 6.725, "c": 6.438}, "sites": [["Cr", "2a", 0, 0, 0], ["Pa", "2c", 0, 0.5, 0.25], ["Ge", "2b", 0, 0, 0.5], ["Ge", "2d", 0, 0.5, 0.75], ["O", "8i", 0.1849, 0, 0.6865], ["O", "8i", 0.3059, 0, 0.063]], "relaxed_in": "r²SCAN+U (U = 1 eV on Cr)", "starting_structure": "a calculated one from the Alexandria database"}, "values": {"magnetic_order": "antiferromagnetic", "kind_of_order_is_decided_in_this_method": true, "net_moment_μB_per_formula_unit": 0.0, "site_moments_μB": {"Cr": [2.58, -2.58]}, "with_spin_orbit": {"sizes_of_spin_moments_μB": {"Cr": 2.57}}, "without_it_on_the_same_k_points": {"sizes_of_spin_moments_μB": {"Cr": 2.57}}, "list_of_orders": [{"order": "the ground state's order (spins opposed in all of the Cr–Cr pairs at 5.74 Å, none at 6.44 Å and none at 6.73 Å)", "energy_meV_per_magnetic_atom": -0.6}, {"order": "spins opposed in half of the Cr–Cr pairs at 5.74 Å, all at 6.44 Å and half at 6.73 Å", "energy_meV_per_magnetic_atom": 0.0}, {"order": "parallel spins", "energy_meV_per_magnetic_atom": 0}, {"order": "spins opposed in half of the Cr–Cr pairs at 5.74 Å, all at 6.44 Å and all at 6.73 Å", "energy_meV_per_magnetic_atom": 0.5}]}, "ground_state": {"method": "r²SCAN+U", "program": "dft", "energy_above_hull_meV_per_atom": 216}, "notes_on_the_results": {"notes": ["By their coarse meshes of k-points, the list's energies can be several meV off.", "Spins are opposed in all of the Cr–Cr pairs at 5.74 Å and in none at 6.44 Å. The spins form alternating (100) layers, 3.4 Å apart.", "This is the lowest state found from six collinear starts. The list's distances and energies, per Cr, are from rougher runs with fewer k-points, on the structure relaxed from parallel spins. With the full k-points, and relaxed only where that promised a gain, this state lies 0.6 meV per Cr below parallel spins. Relaxing this order promised next to no gain, so its structure is the one to which the parallel start relaxed. The list leaves out further states, from +0.6 up."]}}